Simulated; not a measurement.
{"formula": "MoFe3", "space_group": "Fm-3m", "property": "relaxed structure and formation energy", "method": {"name": "r²SCAN", "program": "dft", "known_error": "On magnetic metals in our tests, it missed measured formation enthalpies by 0.08 eV per atom and volumes by 2% on average. Its competing phases and elements may have used any of our builds. Put on one zero, their energies agreed within 0.13 meV per atom in nine of ten, but about one magnetic run in fifty ended in another state."}, "notes": ["A learned potential took the relaxation's first steps, and DFT finished it. No distortion of lower symmetry was looked for, except any that an order of spins or orbitals brings, so the crystal may be unstable against one.", "The hull is built from a list of measured and predicted phases of these elements, in the same method. Most of those were relaxed by a learned potential and then loosely by DFT, which in a few left the potential's cell as it was.", "In our tests the cohesive energies of 22 transition metals missed by 0.4 eV per atom on average, and a compound carries its elements' errors in proportion.", "The states at the Fermi level are averaged over about 0.1 eV.", "A label such as Fe1 counts that element's sites, in the structure's order.", "The formation energy is relative to bcc Mo and ferromagnetic bcc Fe.", "r²SCAN puts the magnetic metals Cr, Fe and Co too low in energy beside many of their compounds, so one that has been made can seem unstable, most of all where that element is among its competing phases. In our tests, the formation energies of CoSb, Co₂P, Zr₂Co, HfCo₂, FeGe, FeSi and Cr₃Si lay about 0.1 to 0.2 eV per atom above measured ones, but those of Pt's alloys with Cr or Fe (CrPt₃, FePt, FePt₃ and Fe₃Pt) lay about as far below.", "r²SCAN can give a metal moments that are too large, or that the real one lacks, and can choose the wrong order."], "values": {"formation_energy_eV_per_atom": 0.118, "energy_above_hull_meV_per_atom": 118, "cohesive_energy_eV_per_atom": 4.79, "band_gap_eV": 0.0, "states_at_fermi_level_per_eV_per_atom": 0.59, "unenhanced_sommerfeld_coefficient_mJ_per_K2_per_mol_of_atoms": 1.39, "density_g_per_cm3": 8.69, "volume_Å3_per_atom": 12.59, "magnetic_order": "ferrimagnetic", "kind_of_order_is_decided_in_this_method": true, "net_moment_μB_per_formula_unit": 6.69, "dimensions_of_bonding": 3, "is_polar": false, "nearest_neighbours_Å": {"Fe–Fe": 2.54, "Mo–Fe": 2.54}, "neighbours": {"Mo": "14 Fe (8 at 2.54 and 6 at 2.93 Å)", "Fe1": "8 Fe at 2.54 Å and 6 Mo at 2.93 Å", "Fe2": "4 Mo at 2.54 Å and 10 Fe (4 at 2.54 and 6 at 2.93 Å)"}, "lowest_mixture_of_other_formulas": [{"formula": "Fe", "share_of_atoms": 0.75}, {"formula": "Mo", "share_of_atoms": 0.25}], "energy_above_that_mixture_meV_per_atom": 118}, "structure": {"cell": {"a": 5.861}, "sites": [["Mo", "4a", 0, 0, 0], ["Fe", "4b", 0.5, 0.5, 0.5], ["Fe", "8c", 0.25, 0.25, 0.25]], "relaxed_in": "r²SCAN", "before_relaxation": {"source": "a calculated one from the Open Quantum Materials Database", "space_group": "Fm-3m", "cell": {"a": 5.825}, "sites": [["Mo", "4a", 0, 0, 0], ["Fe", "4b", 0.5, 0.5, 0.5], ["Fe", "8c", 0.25, 0.25, 0.25]]}}, "notes_on_the_results": {"notes": ["Another structure of this formula, one built by analogy with a form of MoNi₃, in space group Pmmn, lies 115 meV per atom above the crystal."]}, "run_times": {"relaxation_and_ground_state": ["The learned potential PET-OMat, first guess at the structure, which DFT may not use (4 atoms): 7 s on 4 vCPUs (AMD EPYC).", "r²SCAN single point, 2 runs (4 atoms, spin-polarised): 6 s (6×6×6 k-mesh) and 10 s (1,024 k-points, light settings) on 4 vCPUs (AMD EPYC).", "r²SCAN relaxation (4 atoms, 9×9×9 k-mesh, spin-polarised, 6 steps): 9 s on 4 vCPUs (AMD EPYC).", "r²SCAN relaxation, 4 runs (spin-polarised): from 10 s (4 atoms, 16×16×16 k-mesh, 5 steps) to 32 s (16 atoms, 210 k-points, 6 steps) on 16 vCPUs (AMD EPYC), summing to 68 s.", "r²SCAN single point, 9 runs: from 5 s (4 atoms, 1,024 k-points, light settings) to 28 s (8 atoms, 864 k-points, spin-polarised) on 4 vCPUs (AMD EPYC), summing to 1.9 min.", "r²SCAN single point, 2 runs (16 atoms, spin-polarised): 15 s (256 k-points, light settings) and 17 s (420 k-points) on 16 vCPUs.", "r²SCAN single point with band energies (4 atoms, 16×16×16 k-mesh, bands at 145 k-points, spin-polarised): 9 s on 4 vCPUs (AMD EPYC).", "Together these used 37 vCPU-minutes."]}}